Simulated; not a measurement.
{"formula": "V2CoNiIr2Al2", "space_group": "P-4m2", "property": "magnetic moments under pressure", "method": {"name": "r²SCAN, from cells of slightly less and more volume with the shape and atoms relaxed, at 0 K", "program": "dft", "known_error": "In our tests of r²SCAN on three strongly magnetic metals, the net moment's fall with pressure was within 12% of the measured one in two of them, but three times too small in YFe₂, and in 29 crystals whose d ln m/d ln V was 1 or more, another meta-GGA found no magnetic order in half, and typically differed by a factor of two in the rest."}, "notes": ["The values leave out spin–orbit coupling.", "The remaining notes are on the crystal's structure and ground state.", "r²SCAN puts the magnetic metals Cr, Fe and Co too low in energy beside many of their compounds, so one that has been made can seem unstable, most of all where that element is among its competing phases.", "r²SCAN can give a metal moments that are too large, or that the real one lacks, and can choose the wrong order."], "structure": {"cell": {"a": 4.142, "c": 6.044}, "sites": [["V", "2g", 0, 0.5, 0.2455], ["Co", "1a", 0, 0, 0], ["Ni", "1c", 0.5, 0.5, 0.5], ["Ir", "1b", 0.5, 0.5, 0], ["Ir", "1d", 0, 0, 0.5], ["Al", "2g", 0, 0.5, 0.7499]], "relaxed_in": "r²SCAN", "starting_structure": "a calculated one from the Open Quantum Materials Database"}, "values": {"log_moment_slope_with_log_volume": 0.8, "hydrostatic_bulk_modulus_GPa": 224}, "ground_state": {"method": "r²SCAN", "program": "dft", "energy_above_hull_meV_per_atom": 19, "magnetic_order": "ferromagnetic"}, "notes_on_the_results": {"notes": ["With 2% less and more volume (steps of 0.02 in ln V), and the shape and atoms relaxed, in the same magnetic order, the pressure changes by +4.69 and −4.29 GPa, which is a bulk modulus of 224 GPa. Each 1% of volume changes a by 0.32% and c by 0.36%.", "The integral of the spin density's size, which is 0.59 μB per atom, changes by −1.58% when squeezed and by +1.63% when stretched, so d ln m/d ln V is 0.80. The net moment changes by −0.043 and +0.044 μB per formula unit."]}, "run_times": {"this_property": ["r²SCAN relaxation in a fixed cell, 7 runs (8 atoms, 864 k-points, spin-polarised): from 15 s (2 steps) to 50 s (4 steps) on 16 vCPUs, summing to 3.9 min."]}}